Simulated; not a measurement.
{"formula": "Ca(NH3)2(BH4)2", "space_group": "Pbcn", "property": "surface energy and band edges", "of": {"face": "(0 1 0)", "termination": "H, with half a plane of CaN2 at 0.89 Å, H at 1.21 Å, 2 H at 1.50 Å and H at 2.50 Å beneath it as cut"}, "method": {"name": "r²SCAN+rVV10 on a slab", "program": "dft"}, "notes": ["The cut isn't flat, but goes round some atoms.", "The cut breaks 10.4 Ca–H (2.45 to 2.46 Å) bonds per nm², for the two new faces together.", "The slab is bare and stoichiometric. A learned potential (PET-OMat) chose its cut and starting positions, from which r²SCAN+rVV10 relaxed it, with its middle held.", "The remaining notes are on the crystal's structure and ground state.", "The gap in r²SCAN+rVV10 is typically 20 to 30% too narrow, by our tests."], "caution": "Some of these results are doubtful; see the notes after them.", "structure": {"cell": {"a": 6.371, "b": 8.074, "c": 12.039}, "sites": [["Ca", "4c", 0, 0.2483, 0.25], ["B", "8d", 0.2309, 0.4714, 0.6583], ["N", "8d", 0.2571, 0.2553, 0.9133], ["H", "8d", 0.0953, 0.4534, 0.1083], ["H", "8d", 0.1136, 0.2933, 0.886], ["H", "8d", 0.1022, 0.0193, 0.1085], ["H", "8d", 0.177, 0.3263, 0.6658], ["H", "8d", 0.2335, 0.1434, 0.9498], ["H", "8d", 0.2054, 0.1674, 0.4771], ["H", "8d", 0.2425, 0.0254, 0.7523]], "relaxed_in": "r²SCAN+rVV10", "starting_structure": "a calculated one from the Materials Project", "slab": {"atoms": 228, "thickness_A": 24.2, "surface_cell": {"a": 6.37, "b": 12.04, "gamma": 90.0}}}, "values": {"surface_energy_J_per_m2": null, "ionisation_energy_eV": null, "electron_affinity_eV": null}, "ground_state": {"method": "r²SCAN+rVV10", "program": "dft", "energy_above_hull_meV_per_atom": 0, "magnetic_order": "none"}, "notes_on_the_results": {"notes": ["More than 3.5 Å below the face, neighbouring atoms move 0.8 Å against each other as the slab relaxes, so it may no longer be a piece of this crystal. So its figures are unreliable, and none is given as a value."], "on_the_method": {"known_error": "None applies, since it gives no value."}}, "run_times": {"this_property": ["The learned potential PET-OMat, first guess at the structure, which DFT may not use (76 atoms): 28 s on 4 vCPUs (AMD EPYC).", "The learned potential PET-OMat, screening and relaxations of candidate slabs, 6 runs: from 8 s (at most 128 atoms) to 11 min (at most 200 atoms, 4 faces) on 16 vCPUs, summing to 31 min.", "r²SCAN+rVV10 relaxation in a fixed cell, 6 runs (cell with vacuum): from 31 s (76 atoms, 6 k-points, 8 steps) to 2.4 min (228 atoms, 6 k-points, 13 steps) on 16 vCPUs (Intel Xeon), summing to 8.0 min.", "r²SCAN+rVV10 single point, 11 runs: from 9 s (76 atoms, 4 k-points, cell with vacuum) to 2.0 min (228 atoms, 8 k-points, cell with vacuum) on 16 vCPUs (Intel Xeon), summing to 6.9 min.", "r²SCAN+rVV10 single point with band energies, 5 runs: from 12 s (76 atoms, 18 k-points, bands at 1 k-point) to 3.6 min (228 atoms, 6 k-points, bands at 14 k-points, cell with vacuum) on 16 vCPUs (Intel Xeon), summing to 8.4 min.", "HSE06 single point (76 atoms, 12 k-points): 20 s on 16 vCPUs (AMD EPYC).", "HSE06 single point, 2 runs (cell with vacuum): 37 s (152 atoms, 2 k-points) and 52 s (76 atoms, 4 k-points) on 16 vCPUs.", "Together these used 15 vCPU-hours.", "These runs were for 3 cuts of its faces together."]}}